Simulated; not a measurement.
{"fragment": "Ru(PF3)2", "formula": "RuP2F6", "face": "RuAl(110)", "about": "Part of a network of reactions for the thermal atomic layer deposition of RuAl on itself. The slab was cut from the crystal at rev-vdW-DF2's lattice (a = 2.993 Å), and is 6.3 Å thick, with its lowest 50% of atoms held and Al and Ru outermost. In rev-vdW-DF2 its surface energy is 42% above that of the lowest face that was tried, (100), at chemical potentials midway between those of the film's equilibria with its two neighbouring solids. In rev-vdW-DF2's tests of this slab with Cl, CO and an adatom, a finer k-mesh than the energies' moved an energy of adsorption by up to 0.007 eV (0.4%), a wider cell (where the site was the same) by 0.01 eV (0.6%), and more held layers by 0.05 eV (2.7%), where the percentages are of those energies' mean size. The clean slab has no moment in rev-vdW-DF2, but r²SCAN+rVV10 has a magnetic state that is 1 meV an atom lower, which isn't used.", "method": "Plane-wave PAW DFT. rev-vdW-DF2 made the structures and vibrations, from starts that learned potentials proposed, and r²SCAN+rVV10, optB88-vdW and RPBE are single points on those structures. optB88-vdW is close kin to rev-vdW-DF2, so their agreement shows little, and RPBE has no dispersion, so it binds large fragments too weakly. A star marks what is adsorbed. Each fragment is alone in its cell on a clean face, where a film that grows is crowded and rough. Energies are electronic, with no zero-point energy unless they say so. The slab is Al32Ru32, with its lowest 32 atoms held, in a cell of 1.01 nm² by 25 Å, with a dipole correction. Its k-mesh is 2×2 shifted for structures and 3×3 for energies, which are extrapolated from a Gaussian smearing of 0.2 eV. Each energy had a search for lower electronic states. rev-vdW-DF2's also tested for a magnet, and the other methods have spin only where it found one. Free molecules and solids were relaxed in rev-vdW-DF2 too, in cells and meshes of their own, and each method has one cutoff for them and the slab. Atoms count as bonded within 1.22 times the sum of their covalent radii plus 0.1 Å, and hollows of different stacking aren't told apart. Wavenumbers are with the slab held still, so by the reduced mass the stretch of a bond to one of its atoms is too low, by up to about half where that atom is much the lighter.", "search": "The learned potential PET-MAD relaxed 112 starts, which were made by docking it at random sites. It then tried 96 changes to the lowest. Another learned potential relaxed 144 more starts. DFT relaxed 6 of the proposed structures.", "known_errors": ["Against 9 binding energies of H, O and small molecules on Ru, Rh and Ir, derived from measurements, the mean absolute error was 0.33 eV (29% of the mean size) in rev-vdW-DF2, 0.49 (43%) in r²SCAN+rVV10, 0.33 (29%) in optB88-vdW and 0.29 (25%) in RPBE. In rev-vdW-DF2, all of them were too strong. RPBE's error is mostly that of NH₃ and two alkanes, which it binds too weakly or not at all. In rev-vdW-DF2, 7 differences between them of over 0.2 eV (0.61 on average) were 25% off, and 100% had the right sign. So rev-vdW-DF2 missed our pass mark (0.2 eV and 25%, with differences under 50% off and 85% right in sign). Trends between faces are barely tested. No measured case had a halogen, a precursor or a large ligand, or was on Mo or a compound.", "In all 26 whole reactions that were checked against tabulated enthalpies (of metal halides, carbonyls and RuO₄), all four methods put the way from the gaseous precursor to the film too far uphill, by a mean 1.6 to 1.9 eV a molecule (47% to 57% of the mean size). Their spread doesn't show this error, and how it's shared among the steps is unknown.", "A random 75 early fragments were searched again, about three times as hard and from another seed. In rev-vdW-DF2 that found a state over 0.1 eV lower (3% of a mean formation energy) in 6 of them, by at most 0.8 eV. The larger ones among them had had about 50 to 65 starts on PET-MAD, where later ones have 112."], "first_starts_that_became_something_else_on_PET-MAD": {"Ru(PF2)(PF3)* + F*": 30, "Ru(PF)(PF3)* + 2 F*": 9, "Ru(PF2)2* + 2 F*": 8, "Ru(PF2)F(PF3)*": 2, "others": 10}, "formation_energy_eV": {"reaction": "Ru(solid) + 6 HF(g) + 2 PH3(g) → Ru(PF3)2* + 6 H2(g)", "rev-vdW-DF2": -4.6, "r²SCAN+rVV10": -5.35, "optB88-vdW": -4.94, "RPBE": -2.93, "range": "2.42 eV, 54% of their mean size (0.75 eV without RPBE)", "signs": "agree"}, "in_rev-vdW-DF2": {"bonded": "Ru to 2 Al and 2 Ru; P to 1 Ru", "bonds_to_the_slab_Å": {"Ru1–Ru(s)": [2.39, 2.88], "Ru1–Al(s)": [2.46, 2.47], "P3–Ru(s)": [2.17]}, "own_bonds_Å": {"Ru1–P3": 2.92, "F2–P3": 1.59, "P3–F4": 1.59, "P3–F5": 1.63, "Ru1–P7": 2.22, "F6–P7": 1.59, "P7–F8": 1.59, "P7–F9": 1.59}, "bader_charge_e": -0.93, "bader_charges_e": {"Ru1": -0.62, "F2": -0.8, "P3": 2.19, "F4": -0.81, "F5": -0.79, "F6": -0.81, "P7": 2.31, "F8": -0.81, "F9": -0.79}, "work_function_eV": {"clean": 4.91, "with_it": 5.44}, "d_band_centre_of_the_bonded_atoms_when_clean_eV": -0.83, "largest_move_of_a_slab_atom_Å": 0.24, "wavenumbers_cm-1": "21 33 35 39 48 68 97 115 148 191 202 204 215 219 257 336 339 351 352 482 492 702 771 784 794 800 813", "poses_and_their_eV_above_it_on_the_structures_mesh": [["Ru to 2 Al and 2 Ru; P to 1 Ru", 0.0], ["Ru to 2 Al and 2 Ru; P to 1 Ru", 0.2]], "structure_Å": "Ru1 0.00 0.00 1.76; F2 1.54 -2.81 3.15; P3 2.31 -1.68 2.34; F4 3.74 -1.97 2.98; F5 1.95 -0.48 3.37; F6 -2.95 0.53 3.26; P7 -1.43 0.95 3.16; F8 -1.63 2.52 3.28; F9 -1.07 0.70 4.68; Al(s) -0.63 -1.57 -0.02; Al(s) 1.30 1.12 -0.02; Ru(s) -1.38 1.01 0.09; Ru(s) 1.99 -1.41 0.21"}, "doubts": ["Some of these results are doubtful; see the notes after them."], "notes_on_the_results": {"doubts": ["It has a pose 0.21 eV lower in rev-vdW-DF2 that counts as broken, though its Ru–F distance is only 2.61 Å, so its energy depends on where a bond is taken to end.", "In DFT 1 of its 6 starts didn't stay whole, and the lowest of those became Ru(PF3)* + PF3*, so this minimum may be a high and short-lived one, whose energy is no guide to how strongly the face binds it."]}, "run_times": ["a search for a fragment's poses with the learned potential PET-MAD (73 atoms): 478 s on 16 vCPUs (AMD EPYC).", "relaxations with a learned potential, and not DFT (73 atoms): 37 s on one shared H100.", "rev-vdW-DF2 relaxation of a slab, 7 runs (64 to 73 atoms): 22 to 608 s each on 16 vCPUs (AMD EPYC, Intel Xeon).", "rev-vdW-DF2 single point on a slab, with a search for lower electronic states, 3 runs (64 to 73 atoms): 15 to 639 s each on 16 vCPUs (AMD EPYC, Intel Xeon).", "r²SCAN+rVV10 single point on a slab, with a search for lower electronic states, 2 runs (64 to 73 atoms): 101 to 202 s each on 16 vCPUs (AMD EPYC, Intel Xeon).", "optB88-vdW single point on a slab, with a search for lower electronic states, 2 runs (64 to 73 atoms): 29 to 37 s each on 16 vCPUs (AMD EPYC).", "RPBE single point on a slab, with a search for lower electronic states, 2 runs (64 to 73 atoms): 24 to 49 s each on 16 vCPUs (AMD EPYC, Intel Xeon).", "rev-vdW-DF2 force constants of an adsorbate by finite differences in the DFT code, 2 runs (73 atoms): 348 to 394 s each on 16 vCPUs (Intel Xeon)."]}